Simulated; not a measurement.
{"formula": "AuSn2Sb", "space_group": "R3m", "property": "Mössbauer parameters", "of": {"nucleus": "197Au"}, "method": {"name": "r²SCAN+rVV10", "program": "dft", "known_error": "Those of linear gold(I) were 11 to 38% too small, and those of square-planar gold(III) up to 1.9 mm/s off, most of all where the measured one is near zero."}, "notes": ["Spin–orbit coupling is left out, which can move the gradients at and beside Au, Sn and Sb. In our tests it moved some heavy elements' by next to nothing, and Bi's in Bi₂Se₃ by over half.", "The line was fitted to shifts from −1.47 to +2.45 mm/s, so one outside that range may be further off."], "caution": "The crystal's structure or ground state is in some doubt; see the notes after the results.", "structure": {"cell": {"a": 4.169, "c": 20.653}, "sites": [["Au", "3a", 0, 0, 0], ["Sn", "3a", 0, 0, 0.4039], ["Sn", "3a", 0, 0, 0.5907], ["Sb", "3a", 0, 0, 0.8339]], "relaxed_in": "r²SCAN+rVV10", "starting_structure": "a calculated one from the Alexandria database"}, "values": {"sites": {"Au": {"isomer_shift_mm_per_s": null, "quadrupole_splitting_mm_per_s": 0.31, "Vzz_1e21_V_per_m2": 2.9, "asymmetry": 0, "Vzz_axis": "along c"}}}, "ground_state": {"method": "r²SCAN+rVV10", "program": "dft", "energy_above_hull_meV_per_atom": 99, "magnetic_order": "none"}, "notes_on_the_results": {"notes": ["The parameters are for atoms at rest. Velocities are for the γ ray of 77.3 keV. The splitting has the sign of eQVzz, for the ground level's tabulated quadrupole moment Q of +547 mb (Stone, IAEA, INDC(NDS)-0833, 2021).", "At Au the isomer shift comes out as +4.63 mm/s.", "By Löwdin's projections in the DFT code, Au's d orbitals hold 9.63 electrons, and dxy + dx²−y² − (dxz + dyz)/2 − dz² is −0.02, with z along the axis of Vzz. These counts move charge from anions to cations, so they compare only between sites with like neighbours, and to about 0.03 electron. A positive imbalance makes Vzz more positive, but uneven p orbitals, which aren't counted, often outweigh it.", "The isomer shift is against a source in Pt, from the density at the nucleus by a straight line that is fitted to the measured shifts of 12 sites. It misses those by nearly a fifth of their range, so the shift isn't given as a value.", "The remaining notes are on the crystal's structure and ground state.", "Another structure of this formula, one from Alexandria in space group R-3m, lies 59 meV per atom below the crystal."]}, "run_times": {"this_property": ["r²SCAN+rVV10 single point with electric field gradients (4 atoms, 10,976 k-points): 3.9 min on 4 vCPUs (Intel Xeon).", "r²SCAN+rVV10 single point with electric field gradients on a coarser k-mesh as a check (4 atoms, 4,000 k-points): 1.7 min on 4 vCPUs (Intel Xeon).", "r²SCAN+rVV10 single point (4 atoms, 2,048 k-points): 32 s on 4 vCPUs (Intel Xeon).", "Together these used 24 vCPU-minutes."]}}